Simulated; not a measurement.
{"formula": "InGaP2", "space_group": "R3m", "property": "Seebeck coefficient against doping and temperature", "of": {"carriers": "electrons"}, "method": {"name": "Boltzmann equation at a constant relaxation time, on HSE06's bands with spin–orbit coupling, as our own script fitted them to its levels and r²SCAN's", "program": "The DFT code and BoltzTraP2 26.3.1"}, "notes": ["BoltzTraP2 interpolated the bands from 259 k-points that symmetry leaves distinct, and misses further points near the edges by about 1 meV.", "Each mass is that of one parabolic band with as many electrons and the same conductivity or Seebeck coefficient.", "The values without an axis are for grains of all orientations side by side.", "While one sign of carrier conducts, the coefficient depends on how the relaxation time changes with energy, and not on its length. The second set of values has scattering in proportion to the density of states, which in doped crystals missed measurements by more, nearly always falling short, and sometimes had the wrong sign.", "Doping only moves the Fermi level in the static crystal's bands, which is crude at 10²¹ per cm³. Phonon drag and polarons are left out, and whether the crystal can be so doped or so heated isn't calculated."], "caution": "Some of these results are doubtful; see the notes after them.", "structure": {"cell": {"a": 4.014, "c": 19.761}, "sites": [["In", "3a", 0, 0, 0], ["Ga", "3a", 0, 0, 0.4997], ["P", "3a", 0, 0, 0.1293], ["P", "3a", 0, 0, 0.6187]], "relaxed_in": "r²SCAN", "starting_structure": "a calculated one from the Materials Project"}, "values": {"net_doping_per_cm3": [1e+18, 1e+19, 1e+20, 1e+21], "seebeck_coefficient_microvolt_per_K": {"300 K": [-230, -82, -35, null], "600 K": [-324, -151, -84, null], "900 K": [-399, -219, -135, null]}, "seebeck_coefficient_with_scattering_by_density_of_states_microvolt_per_K": {"300 K": [-177, -43, 9, null], "600 K": [-261, -90, 11, null], "900 K": [-315, -132, -3, null]}, "seebeck_coefficient_by_axis_microvolt_per_K": {"a": {"300 K": [-232, -84, -38, null], "600 K": [-329, -156, -86, null], "900 K": [-405, -225, -136, null]}, "c": {"300 K": [-223, -73, -20, null], "600 K": [-309, -132, -71, null], "900 K": [-374, -193, -130, null]}}, "conductivity_over_relaxation_time_1e18_per_ohm_m_s": {"300 K": [0.22, 1.9, 13, null], "600 K": [0.2, 1.8, 13, null], "900 K": [0.17, 1.6, 12, null]}, "conductivity_over_relaxation_time_by_axis_1e18_per_ohm_m_s": {"a": {"300 K": [0.25, 2.3, 17, null], "600 K": [0.23, 2.2, 16, null], "900 K": [0.21, 2.0, 16, null]}, "c": {"300 K": [0.15, 1.2, 4.6, null], "600 K": [0.12, 1.1, 4.8, null], "900 K": [0.1, 0.88, 4.9, null]}}, "undoped_seebeck_coefficient_microvolt_per_K": {"900 K": -426}, "undoped_seebeck_coefficient_with_scattering_by_density_of_states_microvolt_per_K": {"900 K": -804}, "undoped_seebeck_coefficient_by_axis_microvolt_per_K": {"a": {"900 K": -418}, "c": {"900 K": -460}}, "undoped_conductivity_over_relaxation_time_1e18_per_ohm_m_s": {"900 K": 0.00052}, "undoped_conductivity_over_relaxation_time_by_axis_1e18_per_ohm_m_s": {"a": {"900 K": 0.00063}, "c": {"900 K": 0.00029}}, "undoped_carriers_of_each_sign_per_cm3": {"900 K": 2300000000000000.0}, "fermi_level_above_the_conduction_band_bottom_eV": {"300 K": [0.01, 0.12, 0.42, null], "600 K": [-0.06, 0.1, 0.4, null], "900 K": [-0.15, 0.05, 0.35, null]}, "conductivity_mass_in_electron_masses": {"300 K": [0.13, 0.15, 0.22, null], "600 K": [0.14, 0.16, 0.22, null], "900 K": [0.16, 0.17, 0.24, null]}, "seebeck_mass_in_electron_masses": {"300 K": [0.12, 0.13, 0.26, null], "600 K": [0.13, 0.14, 0.32, null], "900 K": [0.16, 0.18, 0.38, null]}, "highest_power_factor_over_relaxation_time_1e10_W_per_m_K2_s": {"300 K": 4.4, "600 K": 19, "900 K": 44}, "doping_at_that_power_factor_per_cm3": {"300 K": 2e+20, "600 K": 2e+20, "900 K": 3e+20}, "seebeck_coefficient_at_that_power_factor_microvolt_per_K": {"300 K": -48, "600 K": -93, "900 K": -128}, "with_a_coefficient_of_at_least_100_microvolt_per_K": {"highest_power_factor_over_relaxation_time_1e10_W_per_m_K2_s": {"300 K": 1.4, "600 K": 4.4}, "doping_at_that_power_factor_per_cm3": {"300 K": 4e+18, "600 K": 3e+19}, "seebeck_coefficient_at_that_power_factor_microvolt_per_K": {"300 K": -133, "600 K": -101}}, "gap_of_these_bands_eV": 1.46}, "ground_state": {"method": "r²SCAN", "program": "dft", "energy_above_hull_meV_per_atom": 42, "magnetic_order": "none"}, "notes_on_the_results": {"notes": ["The bands are r²SCAN's, corrected by a fit to HSE06's own levels at 64 k-points. Near the edges the fit misses a point that is left out of it by about 3 meV, on average.", "The bands have a gap of 1.46 eV, against a gap of 1.06 eV in r²SCAN with spin–orbit coupling.", "Within 0.3 eV of their bottom, the conduction bands have minima at Γ (one valley).", "The undoped values hang on the gap, and the coefficient above all on the assumption that electrons and holes have the same relaxation time. At 900 K they hold only for a perfect crystal, since a real one's defects can outnumber so few carriers. At 900 K the coefficient can be tens of μV/K off, since the sums count no state over 18 kT from the Fermi level. At 300 and 600 K the gap is too wide for the sums to give them.", "A null Seebeck coefficient at one doping is where the Fermi level would lie over 0.5 eV beyond the gap, which wasn't calculated.", "The highest power factor is sought among the dopings of 10¹⁷ to 10²¹ per cm³ that give the coefficient the carriers' own sign, and leave the Fermi level within 0.5 eV of the gap. At 300, 600 and 900 K it is still rising at one of those limits. At 300 and 600 K its coefficient is under 100 μV/K in size, so the carriers' own conduction of heat would leave a poor thermoelectric.", "The remaining notes are on the crystal's structure and ground state.", "Another structure of this formula, one from Alexandria in space group I-42d, lies 30 meV per atom below the crystal.", "At its size, the gap in r²SCAN is typically 20 to 40% too narrow, by our tests, and can be under half the real one."], "on_the_method": {"known_error": "In our only tests with gaps over 1 eV in r²SCAN, on three oxides and TiCoSb, whose gaps reach 2.2 eV, it fell short of all 14 measured coefficients, typically by a third."}}, "run_times": {"this_property": ["r²SCAN+SOC single point with band energies, 4 runs (4 atoms, 108 k-points): from 6 s (bands at 16 k-points) to 18 s (bands at 58 k-points) on 4 vCPUs (AMD EPYC), summing to 43 s.", "r²SCAN+SOC single point with band energies, 2 runs (4 atoms, 108 k-points): 9 s (bands at 95 k-points) and 27 s (bands at 121 k-points) on 16 vCPUs.", "Gaussian-process model of a hybrid's correction to the bands, 3 runs: 1 to 2 s each on 4 vCPUs (AMD EPYC), summing to 5 s.", "HSE06+SOC single point with band energies, 2 runs (4 atoms, 108 k-points, light settings): 1.7 min (bands at 28 k-points) and 2.0 min (bands at 20 k-points) on 16 vCPUs (Intel Xeon).", "BoltzTraP2, band interpolation and Boltzmann transport (4 atoms, 12 bands, 259 irreducible k-points): 24 s on 4 vCPUs (AMD EPYC).", "BoltzTraP2, band interpolation and search for valleys (4 atoms, 12 bands, 259 irreducible k-points): 29 s on 4 vCPUs (AMD EPYC).", "Together these used 76 vCPU-minutes."]}}